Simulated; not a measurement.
{"formula": "As2Se3", "space_group": "P-3m1", "property": "Seebeck coefficient against doping and temperature", "of": {"carriers": "electrons"}, "method": {"name": "Boltzmann equation at a constant relaxation time, on HSE06's bands with spin–orbit coupling, as our own script fitted them to its levels and r²SCAN's", "program": "The DFT code and BoltzTraP2 26.3.1", "known_error": "In our tests on 16 doped crystals with gaps under 1 eV in r²SCAN, it missed 66 measured coefficients by 20 μV/K in the median, and nine in ten by under 70. Our checks add no k-points between the lines that a note describes, so a value can occasionally be off by several times what they show, above all where many bands cross near an edge, as in a supercell."}, "notes": ["Each mass is that of one parabolic band with as many electrons and the same conductivity or Seebeck coefficient. Those are of the electrons alone, and count the undoped crystal's own among them.", "The values without an axis are for grains of all orientations side by side.", "While one sign of carrier conducts, the coefficient depends on how the relaxation time changes with energy, and not on its length. The second set of values has scattering in proportion to the density of states, which in doped crystals missed measurements by more, nearly always falling short, and sometimes had the wrong sign.", "Doping only moves the Fermi level in the static crystal's bands, which is crude at 10²¹ per cm³. Phonon drag and polarons are left out, and whether the crystal can be so doped or so heated isn't calculated."], "caution": "Some of these results are doubtful; see the notes after them.", "values": {"net_doping_per_cm3": [1e+18, 1e+19, 1e+20, 1e+21], "seebeck_coefficient_microvolt_per_K": {"300 K": [-340, -190, -93, -45], "600 K": [-508, -319, -161, -88], "900 K": [-431, -402, -228, -124]}, "seebeck_coefficient_with_scattering_by_density_of_states_microvolt_per_K": {"300 K": [-238, -68, -21, -10], "600 K": [-365, -177, -54, -12], "900 K": [-415, -259, -100, -23]}, "seebeck_coefficient_by_axis_microvolt_per_K": {"a": {"300 K": [-339, -188, -92, -42], "600 K": [-505, -317, -158, -83], "900 K": [-450, -398, -224, -119]}, "c": {"300 K": [-355, -216, -105, -61], "600 K": [-540, -351, -186, -114], "900 K": [-275, -440, -268, -156]}}, "conductivity_over_relaxation_time_1e18_per_ohm_m_s": {"300 K": [0.16, 1.5, 11, 66], "600 K": [0.12, 1.2, 9.8, 66], "900 K": [0.14, 0.95, 8.6, 65]}, "conductivity_over_relaxation_time_by_axis_1e18_per_ohm_m_s": {"a": {"300 K": [0.23, 2.1, 16, 86], "600 K": [0.17, 1.6, 13, 86], "900 K": [0.19, 1.3, 12, 84]}, "c": {"300 K": [0.031, 0.3, 2.9, 25], "600 K": [0.028, 0.28, 2.7, 26], "900 K": [0.046, 0.27, 2.6, 27]}}, "undoped_seebeck_coefficient_microvolt_per_K": {"600 K": -283, "900 K": -171}, "undoped_seebeck_coefficient_with_scattering_by_density_of_states_microvolt_per_K": {"600 K": -660, "900 K": -430}, "undoped_seebeck_coefficient_by_axis_microvolt_per_K": {"a": {"600 K": -375, "900 K": -226}, "c": {"600 K": 275, "900 K": 144}}, "undoped_conductivity_over_relaxation_time_1e18_per_ohm_m_s": {"600 K": 0.003, "900 K": 0.09}, "undoped_conductivity_over_relaxation_time_by_axis_1e18_per_ohm_m_s": {"a": {"600 K": 0.0038, "900 K": 0.12}, "c": {"600 K": 0.0013, "900 K": 0.04}}, "undoped_carriers_of_each_sign_per_cm3": {"600 K": 1.7e+16, "900 K": 6.3e+17}, "fermi_level_above_the_conduction_band_bottom_eV": {"300 K": [-0.02, 0.05, 0.16, 0.42], "600 K": [-0.14, -0.02, 0.13, 0.4], "900 K": [-0.28, -0.12, 0.08, 0.37]}, "conductivity_mass_in_electron_masses": {"300 K": [0.17, 0.19, 0.25, 0.43], "600 K": [0.23, 0.24, 0.29, 0.43], "900 K": [0.29, 0.3, 0.33, 0.43]}, "seebeck_mass_in_electron_masses": {"300 K": [0.3, 0.41, 0.71, 1.5], "600 K": [0.56, 0.59, 0.73, 1.5], "900 K": [0.76, 0.78, 0.88, 1.6]}, "highest_power_factor_over_relaxation_time_1e10_W_per_m_K2_s": {"300 K": 13, "600 K": 51, "900 K": 100}, "doping_at_that_power_factor_per_cm3": {"300 K": 1e+21, "600 K": 1e+21, "900 K": 1e+21}, "seebeck_coefficient_at_that_power_factor_microvolt_per_K": {"300 K": -45, "600 K": -88, "900 K": -124}, "with_a_coefficient_of_at_least_100_microvolt_per_K": {"highest_power_factor_over_relaxation_time_1e10_W_per_m_K2_s": {"300 K": 11, "600 K": 26}, "doping_at_that_power_factor_per_cm3": {"300 K": 7e+19, "600 K": 3e+20}, "seebeck_coefficient_at_that_power_factor_microvolt_per_K": {"300 K": -112, "600 K": -100}}, "gap_of_these_bands_eV": 0.83}, "structure": {"cell": {"a": 3.764, "c": 9.514}, "sites": [["As", "2d", "1/3", "2/3", 0.1845], ["Se", "1a", 0, 0, 0], ["Se", "2d", "1/3", "2/3", 0.6623]], "relaxed_in": "r²SCAN+rVV10", "starting_structure": "a calculated one from the Alexandria database"}, "ground_state": {"method": "r²SCAN+rVV10", "program": "dft", "energy_above_hull_meV_per_atom": 39, "magnetic_order": "none"}, "notes_on_the_results": {"notes": ["The bands are r²SCAN's, corrected by a fit to HSE06's own levels at 46 k-points. Near the edges the fit misses a point that is left out of it by about 6 meV, on average.", "The bands have a gap of 0.83 eV, against a gap of 0.61 eV in r²SCAN with spin–orbit coupling.", "Within 0.3 eV of their bottom, the conduction bands have minima at Γ (one valley), at a point near k = (0, 0.08, 0.38) (6 valleys, 0.10 eV higher) and at a point near k = (0.1, 0.1, 0) (6 valleys, 0.28 eV higher). Here k is in the reciprocal axes of the conventional cell. Valleys with a barrier of under 15 meV between them count as one. Where two bands cross, the interpolation can make the crossing look like a valley.", "The sums count the calculated bands' states within 1.2 eV of the band edges, with BoltzTraP2's limit on the Fermi function's argument (fd._FD_XMAX) set to 60. For the second set, our script finds the mean squared velocity at each energy in bins of 0.005 meV, on up to eight randomly shifted k-meshes.", "BoltzTraP2 interpolated the bands from 866 k-points that symmetry leaves distinct, and misses further points near the edges by about 1 meV. The crystal's lattice planes lie up to 9.5 Å apart, so each k-point near a band edge was put on a line of 16 across the zone, at right angles to those planes. As a check, the sums were repeated with lines of half as many, and with a Fourier series that is smoother from one line to the next, each time with other random shifts. That changes the given tables of Seebeck coefficients and conductivities by 2% or less, with a coefficient's size taken as at least 86 μV/K and at most 500.", "The undoped crystal's own electrons and holes change the coefficient by 10 μV/K or more up to 10¹⁸ per cm³ at 900 K, and the second set's often at heavier doping and lower temperature too. Those values hang on the gap, and on giving electrons and holes the same relaxation time.", "The undoped values hang on the gap, and the coefficient above all on the assumption that electrons and holes have the same relaxation time. At 600 K they hold only for a perfect crystal, since a real one's defects can outnumber so few carriers. At 300 K so few carriers cross the gap that they aren't given.", "The highest power factor is sought among the dopings of 10¹⁷ to 10²¹ per cm³ that give the coefficient the carriers' own sign, and leave the Fermi level within 0.5 eV of the gap. At 300, 600 and 900 K it is still rising at one of those limits. At 300 and 600 K its coefficient is under 100 μV/K in size, so the carriers' own conduction of heat would leave a poor thermoelectric.", "The remaining notes are on the crystal's structure and ground state.", "The crystal lies 39 meV per atom above another structure of this formula, a measured one (COD 9011471) in space group P2_1/c.", "At its size, the gap in r²SCAN+rVV10 is typically 20 to 40% too narrow, by our tests, and can be under half the real one."]}, "run_times": {"this_property": ["r²SCAN single point, 2 runs (5 atoms): 4 s (400 k-points) and 6 s (72 k-points) on 4 vCPUs.", "r²SCAN single point with band energies, 4 runs (5 atoms, 243 k-points): from 4 s (bands at 15 k-points) to 7 s (bands at 139 k-points) on 4 vCPUs (AMD EPYC), summing to 21 s.", "r²SCAN+SOC single point with band energies, 4 runs (5 atoms, 192 k-points): from 10 s (bands at 50 k-points) to 17 s (bands at 167 k-points) on 16 vCPUs (AMD EPYC), summing to 51 s.", "r²SCAN+SOC single point with band energies, 3 runs (5 atoms, 192 k-points): from 10 s (bands at 5 k-points) to 14 s (bands at 9 k-points) on 4 vCPUs (AMD EPYC), summing to 37 s.", "Gaussian-process model of a hybrid's correction to the bands, 3 runs: 1 to 2 s each on 4 vCPUs (AMD EPYC), summing to 4 s.", "HSE06+SOC single point with band energies, 2 runs (5 atoms, 50 k-points, light settings): 61 s (bands at 16 k-points) and 77 s (bands at 20 k-points) on 16 vCPUs (AMD EPYC).", "r²SCAN+SOC single point with band energies, 3 runs (5 atoms, 192 k-points): from 8 s to 9 s (both of those: bands at 160 k-points) on 16 vCPUs (Intel Xeon), summing to 25 s.", "BoltzTraP2, band interpolation and Boltzmann transport, 3 runs (5 atoms, 6 bands): from 32 s to 67 s (both of those: 866 irreducible k-points) on 4 vCPUs (AMD EPYC), summing to 2.5 min.", "BoltzTraP2, band interpolation and search for valleys (5 atoms, 6 bands, 393 irreducible k-points): 24 s on 4 vCPUs (AMD EPYC).", "Together these used 74 vCPU-minutes."]}}